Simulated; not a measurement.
{"formula": "FeNiGaAl", "space_group": "Pmmm", "property": "optical response and colour of a metal", "method": {"name": "r²SCAN", "program": "dft", "known_error": "In our tests on 21 metals, its reflectance near 633 nm missed the measured one by 4 percentage points in the median, but by 19 to 28 in copper, TiN and AuAl₂, and in an earlier test by 38 in VN."}, "notes": ["The spectrum is that of independent particles, without local fields or spin–orbit coupling. The free electrons' damping isn't calculated, but taken as 0.1 eV. The transitions between bands are smeared by 0.1 eV, and their lifetimes, which would smooth peaks and dips, are left out.", "A reflectance is a flat surface's at normal incidence, and the colour is that of its mirror reflection in daylight. They and ε are means over polarisations. The film is free-standing and has that mean ε, and the sunlight is AM1.5G. The sphere is far smaller than the wavelength, and a value for a range is a mean over photon energy.", "These are the figures of the magnetic order that is given, and can change much with that order. The plasma energy and colour can be far off if the moments are false.", "The lowest plasmon is taken as the first energy at which ε₁ rises through zero with an ε₂ under 2, or under 5 if that zero is sharp. The strongest peak of energy loss can lie far higher. Over 8 eV ε₁ often grazes zero, so the plasmon can be many eV wide, and another zero could have counted. Its energy hasn't been tested against measurement.", "The remaining notes are on the crystal's structure and ground state.", "r²SCAN puts the magnetic metals Cr, Fe and Co too low in energy beside many of their compounds, so one that has been made can seem unstable, most of all where that element is among its competing phases.", "r²SCAN can give a metal moments that are too large, or that the real one lacks, and can choose the wrong order."], "structure": {"cell": {"a": 2.914, "b": 4.061, "c": 4.078}, "sites": [["Fe", "1a", 0, 0, 0], ["Ni", "1g", 0, 0.5, 0.5], ["Ga", "1f", 0.5, 0.5, 0], ["Al", "1d", 0.5, 0, 0.5]], "relaxed_in": "r²SCAN", "starting_structure": "a calculated one from the Alexandria database"}, "values": {"unscreened_plasma_energy_of_free_electrons_eV": 2.28, "least_unscreened_plasma_energy_over_polarisations_eV": 1.88, "polarisation_of_plasmon_and_onset": "along c", "lowest_plasmon_eV": 18.62, "interband_onset_eV": null, "reflectance_percent": {"450 nm": 46, "550 nm": 53, "633 nm": 59, "650 nm": 60}, "permittivity_at_633_nm": {"ε1": -5.2, "ε2": 20}, "interband_ε2": {"0.5 eV": 48, "0.75 eV": 64, "1 eV": 50, "1.25 eV": 35, "1.5 eV": 34, "2 eV": 19, "3 eV": 11, "5 eV": 8.1}, "plasmonic_quality_−ε1/ε2_at_633_nm": 0.26, "colour_CIELAB": {"L*": 78, "a*": 4, "b*": 8, "C*": 9}, "sunlight_absorbed_by_an_opaque_piece_percent": 42, "daylight_through_a_10_nm_film_percent": 29, "width_of_hyperbolic_range_eV": 0.0, "absorption_of_a_small_sphere_in_water_um2_per_um3": {"400 to 700 nm": 18, "700 to 1350 nm": 4.1}, "mean_interband_ε2_from_800_to_2500_nm": 48}, "ground_state": {"method": "r²SCAN", "program": "dft", "energy_above_hull_meV_per_atom": 61, "magnetic_order": "antiferromagnetic"}, "notes_on_the_results": {"notes": ["The free electrons' plasma energy is 2.28 eV (2.3 along a, 1.9 along b and 2.6 along c). The plasmon is given for light polarised along c, where the crystal conducts best. That polarisation's ε₁ first rises through zero at 0.28 eV, but with an ε₂ of 58 that is too damped to count as a plasmon. The lowest zero that is sharp, or has little loss, is the plasmon at 18.62 eV.", "Up to 8 eV, the mean ε₂ of the transitions between bands has local peaks of 65 at 0.7 eV, 11 at 4.0 eV and 11 at 7.1 eV. For light polarised along c, the ε₂ of the transitions between bands is already over 1 at 0.3 eV, the lowest energy that is looked at, so no onset is given. A clear window, in which it stays under 1 just above the plasmon, is looked for only where the plasmon lies under 5 eV.", "The absorption of a small sphere of it in water has no strong, clear peak between 0.5 and 5 eV, but rises to 50 μm² per μm³ by 5 eV. The sphere's plasmon needs ε₁ near −3.5 and a small ε₂.", "From 0.84 eV to 1.58 eV, ε₁ is negative for one polarisation and positive for another, and that is the widest of several such stretches. But to count as hyperbolic it has to be larger in size than ε₂ in both, and no such range is 0.05 eV wide. Within that stretch it comes nearest at 0.97 eV, where ε is 8.4 + 44i along a, 8.3 + 62i along b and −10 + 54i along c."]}, "run_times": {"this_property": ["r²SCAN single point with independent-particle optics (8 atoms, 864 k-points, 103 bands, k·p interpolation between the k-points, spin-polarised): 73 s on 16 vCPUs (AMD EPYC)."]}}